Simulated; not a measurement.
{"formula": "Yb2NpO6", "space_group": "P4_2/mnm", "property": "relaxed structure and formation energy", "method": {"name": "r²SCAN", "program": "dft", "known_error": "On compounds of Pa to Cm in our tests, with or without rVV10, it missed over 50 measured formation enthalpies by 0.07 to 0.08 eV per atom and 147 volumes by 2.2% on average."}, "notes": ["A learned potential took the relaxation's first steps, and DFT finished it. No distortion of lower symmetry was looked for, except any that an order of spins or orbitals brings, so the crystal may be unstable against one.", "The hull is built from a list of measured and predicted phases of these elements, in the same method. Most of those were relaxed by a learned potential and then loosely by DFT, which in a few left the potential's cell as it was.", "In our tests the cohesive energies of Th to Cm missed by up to 1 eV per atom.", "A label such as O1 counts that element's sites, in the structure's order.", "The formation energy is relative to fcc Yb, α-Np and O₂ molecules.", "Our list of phases has no other structure of this formula, so none was compared.", "r²SCAN binds trivalent Yb too weakly, by about 0.6 eV for each Yb atom beyond its usual error, and divalent YbCl₂ by 0.4, in our tests against measurement. It also puts Yb's filled 4f levels too high, which narrows the gap of a compound of divalent Yb or closes it.", "A partly filled 5f shell has several states in r²SCAN, and a calculation can end in one that is up to 0.1 eV per atom above the lowest, with another gap and another ranking of the magnetic orders.", "The moments on neptunium are the spins alone, without the orbital moment, which opposes the spin and is usually as large or larger. The real moments on neptunium, and their order, may be quite different, or they may vanish.", "Neptunium has no stable isotope, so this crystal is radioactive.", "Its gap is called direct or indirect in the zone of the magnetic cell, which is twice as large as the crystal's primitive cell and folds its bands. r²SCAN puts the filled 5f levels of neptunium too high and the empty ones too low, so the real gap may be much wider than r²SCAN's, as it was by 1.5 to 2 eV in our tests of three dioxides.", "r²SCAN can choose the wrong magnetic order, or give one to a crystal that really has none."], "structure": {"cell": {"a": 4.999, "c": 10.181}, "sites": [["Yb", "4e", 0, 0, 0.3341], ["Np", "2a", 0, 0, 0], ["O", "4f", 0.2951, 0.2951, 0], ["O", "8j", 0.3144, 0.3144, 0.3431]], "relaxed_in": "r²SCAN", "before_relaxation": {"source": "a guess, made by putting other elements into another crystal's structure, and relaxing or resizing it with learned potentials", "space_group": "P4_2/mnm", "cell": {"a": 5.007, "c": 10.132}, "sites": [["Yb", "4e", 0, 0, 0.3348], ["Np", "2a", 0, 0, 0], ["O", "4f", 0.2943, 0.2943, 0], ["O", "8j", 0.3134, 0.3134, 0.3435]]}}, "values": {"formation_energy_eV_per_atom": -3.315, "energy_above_hull_meV_per_atom": 0, "cohesive_energy_eV_per_atom": 6.14, "band_gap_eV": 0.72, "gap_is_direct": true, "least_direct_gap_eV": 0.72, "density_g_per_cm3": 8.87, "volume_Å3_per_atom": 14.13, "magnetic_order": "antiferromagnetic", "kind_of_order_is_decided_in_this_method": true, "net_moment_μB_per_formula_unit": 0.0, "dimensions_of_bonding": 3, "is_polar": false, "nearest_neighbours_Å": {"Np–O": 2.07, "Yb–O": 2.22}, "neighbours": {"Yb": "6 O (2 at 2.22 and 4 at 2.23 Å) [YbO₆ octahedron, angles 72 to 103°]", "Np": "6 O (4 at 2.07 and 2 at 2.09 Å) [NpO₆ octahedron, angles 79 to 101°]", "O1": "1 Np at 2.09 Å and 2 Yb at 2.23 Å", "O2": "1 Np at 2.07 Å and 2 Yb at 2.22 and 2.23 Å"}, "shortest_distances_of_other_pairs_Å": {"Yb–Yb": 3.38, "Yb–Np": 3.4}, "lowest_mixture_of_other_formulas": [{"formula": "Yb6NpO12", "space_group": "R-3", "share_of_atoms": 0.704, "formation_energy_eV_per_atom": -3.452, "structure_is_by_analogy": true}, {"formula": "NpO3", "space_group": "I4/mcm", "share_of_atoms": 0.296, "formation_energy_eV_per_atom": -2.971, "structure_is_by_analogy": true}], "energy_above_that_mixture_meV_per_atom": -5}, "notes_on_the_results": {"notes": ["Through its 6 O, Yb shares edges with 1 Yb and 1 Np, and corners with 4 Yb (Yb–O–Yb 124°) and 4 Np. Through its 6 O, Np shares edges with 2 Yb, and corners with 8 Yb.", "The relaxed crystal is itself among the listed phases, one built by analogy with a form of Sc₂NpO₆.", "Its bands and formation energy have no values with spin–orbit coupling, since the further runs for that didn't find the crystal's magnetic state again. In r²SCAN their gaps are 0.69 eV with it and 0.08 eV without it, on their own k-mesh."]}, "run_times": {"relaxation_and_ground_state": ["The learned potential PET-OMat, first guess at the structure, which DFT may not use (18 atoms): 8 s on 4 vCPUs (Intel Xeon).", "r²SCAN single point, 18 runs (18 atoms): from 90 s (64 k-points, light settings) to 19 min (64 k-points, spin-polarised, light settings) on 4 vCPUs (Intel Xeon), summing to 2.3 h.", "r²SCAN single point, 29 runs (spin-polarised): from 93 s (18 atoms, 64 k-points, light settings) to 9.8 min (36 atoms, 32 k-points, light settings) on 16 vCPUs (Intel Xeon), summing to 2.2 h.", "r²SCAN single point (36 atoms, 72 k-points, spin-polarised): 34 min on 32 vCPUs (Intel Xeon).", "r²SCAN relaxation (18 atoms, 64 k-points, spin-polarised, 7 steps): 1.9 min on 16 vCPUs (Intel Xeon).", "r²SCAN single point, with its SCF unconverged, 2 runs (36 atoms, spin-polarised): 2.9 min (32 k-points, light settings) and 13 min (72 k-points) on 16 vCPUs (Intel Xeon).", "r²SCAN single point with band energies, 4 runs (36 atoms, spin-polarised): from 6.4 min (36 k-points, bands at 14 k-points) to 10 min (72 k-points, bands at 71 k-points) on 16 vCPUs (Intel Xeon), summing to 30 min.", "r²SCAN+SOC single point with band energies (36 atoms, 36 k-points, bands at 14 k-points): 43 min on 32 vCPUs (Intel Xeon).", "Together these used 98 vCPU-hours."]}}